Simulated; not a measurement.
{"formula": "CeCmV2O8", "space_group": "I-4m2", "property": "refractive index and optical absorption", "method": {"name": "r²SCAN+U by independent particles, moved to HSE06's gap, without excitons, local fields, phonons or spin–orbit coupling", "program": "dft", "known_error": "We have no test on magnets, and in our tests on 54 other crystals with direct gaps over 1.2 eV, it missed the refractive index measured below the gap by 3% on average."}, "notes": ["Spin–orbit coupling, which is left out, splits a partly filled f shell, and may change the gap and this spectrum markedly.", "The onsets share the error of HSE06's gap. We have no test on such magnets, and in our tests on four magnetic dioxides of actinides HSE06 missed the measured gap by 0.3 eV on average.", "The remaining notes are on the crystal's structure and ground state.", "Nearly all the compounds of Cm from which the hull is built are copies of like elements' compounds, so a missing competing phase is likelier than usual.", "In our tests on UO₂, CeO₂ and CeF₃, the gap in r²SCAN+U was about 1 to 3 eV too narrow (against the measured gaps in Chen and Kaltsoyannis, J. Phys. Chem. C 126, 11426, 2022; Lukens et al., Chemical Science, 2023; and Itoh et al., Journal of Luminescence, 2009).", "r²SCAN+U can choose the wrong magnetic order, or give one to a crystal that really has none."], "caution": "The crystal's structure or ground state is in some doubt; see the notes after the results.", "values": {"refractive_index_at_long_wavelengths": 2.06, "electronic_permittivity": 4.24, "refractive_index_at_589_nm": 2.11, "refractive_index_at_589_nm_by_polarisation": {"across c": 2.05, "along c": 2.24}, "birefringence_at_long_wavelengths": 0.217, "birefringence_at_589_nm": 0.191, "abbe_number": null, "onset_of_direct_absorption_at_1_per_μm_eV": 1.87, "onset_above_band_gap_eV": 0.01, "onset_of_direct_absorption_at_10_per_μm_eV": 5.14, "direct_absorption_at_589_nm_per_μm": 2.5, "efficiency_of_an_ideal_solar_cell_0.5_μm_thick_by_direct_absorption_percent": 20.8}, "structure": {"cell": {"a": 7.346, "c": 6.464}, "sites": [["Ce", "2a", 0, 0, 0], ["Cm", "2c", 0, 0.5, 0.25], ["V", "2b", 0, 0, 0.5], ["V", "2d", 0, 0.5, 0.75], ["O", "8i", 0.1809, 0, 0.6673], ["O", "8i", 0.3214, 0, 0.0801]], "relaxed_in": "r²SCAN+U (U = 1 eV on Ce and 1 eV on V)", "starting_structure": "a guess, made by putting other elements into another crystal's structure, with its cell estimated from like compounds, by learned potentials and a fit to DFT's volumes"}, "ground_state": {"method": "r²SCAN+U", "program": "dft", "energy_above_hull_meV_per_atom": 2, "magnetic_order": "ferromagnetic", "kind_of_order_is_decided_in_this_method": false}, "notes_on_the_results": {"notes": ["Every transition is moved up by 1.53 eV, which makes the least direct gap 1.86 eV, as in HSE06. That is also its band gap.", "The transition across r²SCAN+U's least direct gap, at Γ, is weak: its Kane energy 2|p|²/m is 0.06 eV, as a mean over polarisations (0.00 across c and 0.18 along c). No transition at that point up to 3.0 eV higher has a mean Kane energy of 1 eV.", "Some polarisation reaches 1 per μm at 1.86 eV, and at 2.41 eV all of them do, a spread of 0.55 eV. By axis, it is first reached at 2.41 eV across c and 1.86 eV along c.", "Up to 9 eV, the mean ε₂, smoothed by 0.1 eV, has peaks of 0.59 at 2.8 eV, 2.2 at 5.3 eV, 4.7 at 6.1 eV and 5.0 at 6.8 eV.", "Light of 589 nm lies above the direct gap, so the index there is the real part of a complex one, which we haven't tested and which can change fast with the wavelength. The mean index doesn't rise from 656 nm to 486, where it is 2.23 and 2.11, so it has no Abbe number.", "Sunlight (AM1.5G) offers 18.1 mA/cm² above the band gap of 1.86 eV, of which a film 500 nm thick on a mirror, with no reflection at its front, absorbs 14.5. With only the radiative loss of a perfect absorber with that gap, a film's efficiency would be 20.8%. That is as uncertain as the absorption near the edge.", "The shift exceeds the gap that it corrects, so the strength of the absorption near the edge is uncertain. Where that absorption is strong, the index is uncertain too, even at long wavelengths. In a magnet one shift for all transitions is crude, and those within an ion's own shell, which colour many such crystals, are missing. With Cm, spin–orbit coupling could lower the edge by anything from almost nothing to about 1.2 eV, and no value from this spectrum is corrected for that. If p, d or f levels of Cm form a band edge, spin–orbit coupling mixes them, which can brighten a weak or forbidden transition, though not one that parity forbids, and can shrink the spread between polarisations. r²SCAN+U misplaces the f levels of Ce and Cm, so the transitions from or to them are unreliable.", "The remaining notes are on the crystal's structure and ground state.", "The magnetic order is undecided, since the lowest states are too close to rank with confidence.", "The gap depends on the order: in r²SCAN+U and on the same k-points, another state, with opposed spins and no net moment, has a gap that is 0.09 eV wider."]}, "run_times": {"this_property": ["HSE06 single point with band energies (12 atoms, 45 k-points, bands at 4 k-points, spin-polarised): 6.7 min on 16 vCPUs (AMD EPYC).", "r²SCAN+U single point with independent-particle optics, 2 runs (12 atoms, 256 k-points, spin-polarised): 3.1 min (1 k-point for the optics, 49 empty bands) and 20 min (72 empty bands, k·p interpolation between the k-points) on 4 vCPUs (Intel Xeon).", "Together these used 3.3 vCPU-hours."]}}